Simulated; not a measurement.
{"formula": "Mg2HgTe3", "space_group": "Cc", "property": "point defect", "of": {"defect": "Ni on Mg's site", "site": ["Mg", "4a", 0, 0.0827, 0]}, "method": {"name": "r²SCAN+rVV10 supercell at one k-point, searched from several starting structures in PBEsol, corrected for its size, and set against HSE06's band edges", "program": "VASP 6.6.1, with our DFT code for the band edges and the permittivity, and pydefect 0.10.1 for the correction", "known_error": "Twenty-nine levels of Ti to Cu, nearly all in tetrahedral semiconductors, were 0.2 eV from measured ones on average, but both in gaps of over 3.5 eV were 0.8 too high; formation energies were 0.5 eV off for Schottky and Frenkel pairs, nearly all in halides, and a like calculation of neutral oxygen vacancies was 0.8 eV off."}, "notes": ["Charges from +2 to −2 were calculated, in a supercell of 48 atoms whose images lie 12.1 Å apart. There, at one mean-value k-point, away from Γ, VASP relaxed 25 defect structures with PBEsol, and then, with r²SCAN+rVV10, the best at each charge that the defect held. A relaxation stops, often at its first step in the second functional, once it is predicted to gain under 4 meV more in the first or 8 meV in the second, and that gain is counted. One that runs out of steps may have up to 50 meV left. The size correction (after Kumagai and Oba) uses a static permittivity of 10.3 to 11.1 by axis. Of two sites it is on the one that is lowest at a charge of 0, by 0.01 eV in PBEsol. Its other charges were started only there, and on another site its levels may differ.", "Where Ni has a partly filled d or f shell, its levels are less sure, since r²SCAN misplaces such a shell.", "The remaining notes are on the crystal's structure and ground state.", "The gap in r²SCAN+rVV10 is typically 20 to 30% too narrow, by our tests.", "With spin–orbit coupling a gap in r²SCAN+rVV10 is usually too narrow, so it needn't be nearer the real one than the gap without."], "caution": "Some of these results are doubtful; see the notes after them.", "values": {"host_band_gap_eV": 2.08, "stable_charges": [1, 0, -1], "transition_levels": [{"charges": "+1/0", "above_valence_band_eV": 0.25, "below_conduction_band_eV": 1.83}, {"charges": "0/-1", "above_valence_band_eV": 1.38, "below_conduction_band_eV": 0.69}], "formation_energy_with_fermi_level_at_valence_band_top_eV": {"+2": 0.84, "+1": 0.57, "0": 0.82, "-1": 2.21, "-2": 4.44}, "formation_energy_with_fermi_level_in_mid_gap_eV": 0.82, "growth_for_these_energies": {"favours_the_defect": "most", "chemical_potentials_from_elements_at_0_K_eV": {"Ni": -0.11, "Mg": -1.74}, "in_equilibrium_with": ["the phases into which the crystal would decompose, in its place", "elemental Hg", "solid HgTe from the Materials Project", "solid MgTe from the Materials Project", "solid Ni₃Te₄ (structure by analogy)"]}, "unpaired_electrons": {"+1": 3, "0": 2, "-1": 1}, "capture_of_a_carrier": {"charge_before": -1, "captures": "hole", "zero_phonon_line_eV": 1.38, "relaxation_energy_eV": 0.2, "mean_phonon_energy_meV": 16, "huang_rhys_factor": 12.4, "classical_barrier_to_nonradiative_capture_eV": 1.74, "emission_peak_if_radiative_eV": 1.18, "emission_width_at_300_K_eV": 0.24}}, "structure": {"cell": {"a": 7.917, "b": 13.709, "c": 7.936, "beta": 109.59}, "sites": [["Mg", "4a", 0, 0.0827, 0], ["Mg", "4a", 0.0044, 0.2496, 0.5006], ["Hg", "4a", 0.0025, 0.4159, 0.9991], ["Te", "4a", 0.3739, 0.0854, 0.1207], ["Te", "4a", 0.3771, 0.253, 0.6286], ["Te", "4a", 0.3832, 0.4161, 0.128]], "relaxed_in": "r²SCAN+rVV10", "starting_structure": "a calculated one from the Alexandria database"}, "ground_state": {"method": "r²SCAN+rVV10", "program": "our DFT code", "energy_above_hull_meV_per_atom": 12, "magnetic_order": "none"}, "notes_on_the_results": {"notes": ["Aligned by the mean electrostatic potential, HSE06's valence-band top lies 0.25 eV below r²SCAN+rVV10's, and its conduction-band bottom 0.12 eV above r²SCAN+rVV10's, whose gap is 1.71 eV with the supercell's settings. These values leave out spin–orbit coupling, which narrows the ground state's gap by 0.24 eV. Unless it is said below, a deep level stays put while those edges move, so its depth changes by that edge's shift.", "At a charge of 0, with two unpaired electrons and 78% of the atoms' spin on one Ni, it has 4 Te at 2.57 to 2.60 Å, where Mg had 4 Te at 2.78 Å. At a charge of −1, with one unpaired electron and 89% of the atoms' spin on one Ni, it has 4 Te at 2.54 to 2.58 Å, where Mg had 4 Te at 2.78 Å. At a charge of +1, with three unpaired electrons and 59% of the atoms' spin on one Ni, it has 4 Te at 2.54 to 2.57 Å, where Mg had 4 Te at 2.78 Å.", "These energies put the crystal 12 meV per atom above its competing phases of other formulas, which is within the functional's error, so it is taken as level with them, which narrows the chemical potentials' range or fixes them.", "At a charge of −1 the defect can capture a hole from the valence-band top, which frees 1.38 eV. The atoms then move, by 4.3 amu^½ Å in mass-weighted distance, and give 0.20 eV to phonons, so the emission peaks at 1.18 eV. Of that relaxation, 0.08 eV is the correction for the cell's size, mostly for the ions' polarisation beyond it. The motion and its forces are only those within the cell. By the forces that set off that motion, the phonons' mean energy is 16 meV, and so the Huang–Rhys factor is 12. That makes the band 0.13 eV wide at half its height in the cold, and 0.24 eV at 300 K. The two states' parabolas cross 1.7 eV up, which is the classical barrier to capture without light. Any error in HSE06's gap passes into these energies. Stiff modes rule the phonons' mean energy, so the Huang–Rhys factor is a lower bound. This isn't the light of a transition within Ni's own d or f shells, which wasn't calculated. In our tests in GaN, this method's emission peaks were 0.15 to 0.9 eV too low.", "At a charge of +2, where it isn't stable, the last carriers may be the band's own, which only so small a cell holds near the defect. The level (+1/0) lies inside r²SCAN's own valence band, and would leave the gap if it moved with that edge to HSE06's. An electron that might trap itself beside it wasn't sought. Only the nearest neighbours are listed, so longer bonds may be left out."]}, "run_times": {"this_property": ["Our DFT code, r²SCAN single point, 2 runs (12 atoms): 13 s (3×3×3 k-mesh) and 30 s (96 k-points) on 4 vCPUs (AMD EPYC).", "Our DFT code, r²SCAN single point with band energies (12 atoms, 3×3×3 k-mesh, bands at 80 k-points): 18 s on 16 vCPUs (AMD EPYC).", "Our DFT code, r²SCAN single point with band energies, 4 runs (12 atoms): from 15 s (3×3×3 k-mesh, bands at 8 k-points) to 34 s (60 k-points, bands at 4 k-points) on 4 vCPUs (AMD EPYC), summing to 85 s.", "Our DFT code, HSE06 single point with band energies (12 atoms, 3×3×3 k-mesh, bands at 3 k-points): 2.5 min on 16 vCPUs (AMD EPYC).", "Our DFT code, r²SCAN DFPT Γ-point phonons, permittivity and Born charges with their ground state (12 atoms, 36 k-points, 6×6×6 k-mesh for the density and further k-points of its own for the field's response): 3.6 min on 16 vCPUs (AMD EPYC).", "pydefect, finite-size charge corrections, 25 runs: 2 to 3 s each on 4 vCPUs (AMD EPYC), summing to 64 s.", "Its runs, timed or not, include those on the perfect crystal, and any on an element, but not those behind its hull of competing phases."]}}